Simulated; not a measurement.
{"formula": "La2ScSi2", "space_group": "P4/mbm", "property": "a calculation that gave no result", "of": {"calculation": "magnetocrystalline anisotropy", "settings": {"functional": "r2SCAN", "self-consistent": false}}, "method": {"name": "magnetocrystalline anisotropy, for the crystal as relaxed in r²SCAN", "program": "dft"}, "caution": "The crystal's structure or ground state is in some doubt; see the notes after the results.", "structure": {"cell": {"a": 7.491, "c": 4.561}, "sites": [["La", "4g", 0.1776, 0.6776, 0], ["Sc", "2b", 0, 0, 0.5], ["Si", "4h", 0.3833, 0.8833, 0.5]], "relaxed_in": "r²SCAN", "starting_structure": "a calculated one from the Materials Project"}, "ground_state": {"method": "r²SCAN", "program": "dft", "energy_above_hull_meV_per_atom": 15, "magnetic_order": "ferromagnetic", "kind_of_order_is_decided_in_this_method": false}, "notes_on_the_results": {"notes": ["The anisotropy is not settled, since the spins' response to spin–orbit coupling could not be solved.", "The remaining notes are on the crystal's structure and ground state.", "The magnetic order is undecided, since the lowest states are too close to rank with confidence. DFT often gives a metal weak moments that the real one lacks, so this one's may not be real."]}, "run_times": {"this_calculation": ["r²SCAN single point with force-theorem magnetic anisotropy, stopped by an error (10 atoms, 200 k-points, spin-polarised): 31 s on 16 vCPUs (AMD EPYC)."]}}